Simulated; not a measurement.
{"material": "amorphous Ti₀.₉B₀.₁O₁.₄₂N₀.₃₅ on GaN", "family": "amorphous insulators on GaN and silicon carbide", "design": {"channel": "GaN", "host": "Ti", "guest": "B", "share": 0.1, "nitrogen": 0.2}, "what": "one cell of amorphous Ti₀.₉B₀.₁O₁.₄₂N₀.₃₅", "formula": "Ti35B4N14O55", "method": "Quenched from the melt with the learned potential PET-MAD, which also gave the vibrations, and relaxed with its cell in r²SCAN (our DFT code). The gap with vibrations is from one snapshot, so its difference from the gap at rest is noisy. A gap is at Γ. It passes over one filled level for every 20 anions, and up to as many empty ones that are spread over fewer than ten atoms. The optical permittivity is from r²SCAN in VASP.", "check_against_measurements": {"summary": "Barriers for holes were compared with 18 photoemission values from three groups, mostly of simple oxides on GaN. A change of insulator within one group's values was 0.63 eV off, against 1.03 eV for predicting no change, but among the metal oxides alone it was hardly better than predicting no change. Barriers for electrons failed the same check (1.6 eV off, no better than no change), and oxynitrides, the interface's own dipole and the other properties are unchecked.", "properties": {"barrier for holes": {"bar": "missed, with an error in a change of 0.63 eV, where 0.5 was allowed and predicting no change gives 1.03", "least_change_taken_as_resolved": "0.65 eV"}}, "failed": {"barrier for electrons": "an error in a change of 1.63 eV, against a bar of 0.50 and 1.60 for predicting no change"}}, "known_limit": "Against 12 measured cases on GaN and SiC, ten of this method's conduction edges were within about 0.8 eV, as often high as low. MgO's was about 3 eV too low, and that of an oxide of Al and Ti 1.5 eV too high. So a change in the barrier for electrons between insulators was no better than predicting none.", "caveats": ["By our own rule, a cell is partly crystallised if its cations' strongest Bragg peak is over half a perfect crystal's. Glassy ones have 0.15 to 0.4 of it, and some lie between.", "The hybrid's gaps of these glasses can miss those of real films by about 2 eV either way. Silica's is 9.9 eV against a measured 8.9 (Afanas'ev and Stesmans, 2000), and MgO's barriers on GaN are 2.3 eV for holes and 0.1 for electrons, against a measured 1.2 and 2.8 (Supardan and colleagues, 2019)."], "quench_ps": 14.7, "partly_crystallised": false, "gap_ev": {"r2scan": 2.624, "hse06": 3.595, "dielectric_dependent_pbe0": 3.8, "dielectric_dependent_pbe0_with_vibrations": 3.592}, "cations": {"B": {"anions_around": 3.25, "median_bond_angstrom": 1.43}, "Ti": {"anions_around": 5.4, "median_bond_angstrom": 1.946}}, "largest_force_left_ev_angstrom": 0.035, "structure_from_learned_potential": {"lattice_angstrom": [[11.028, 0.0, 0.0], [0.0, 11.028, 0.0], [0.0, 0.0, 11.028]], "sites_fractional": [["Ti", 0.6511, 0.1095, 0.514], ["O", 0.6993, 0.1739, 0.1168], ["N", 0.4323, 0.4966, 0.4344], ["Ti", 0.3378, 0.8376, 0.8554], ["Ti", 0.2785, 0.4758, 0.5183], ["Ti", 0.3797, 0.5753, 0.8368], ["O", 0.1603, 0.023, 0.1293], ["Ti", 0.6964, 0.325, 0.2096], ["Ti", 0.1292, 0.7433, 0.4051], ["O", 0.1508, 0.9616, 0.778], ["Ti", 0.9502, 0.7808, 0.0833], ["N", 0.2897, 0.5164, 0.966], ["O", 0.2186, 0.8284, 0.0061], ["Ti", 0.3596, 0.575, 0.2789], ["Ti", 0.8901, 0.5216, 0.109], ["Ti", 0.2242, 0.9358, 0.6352], ["Ti", 0.6549, 0.7332, 0.1907], ["O", 0.9961, 0.8956, 0.9657], ["Ti", 0.804, 0.8616, 0.409], ["O", 0.6071, 0.2851, 0.5413], ["O", 0.156, 0.3761, 0.4335], ["O", 0.5481, 0.6982, 0.5795], ["O", 0.9383, 0.1304, 0.219], ["Ti", 0.4882, 0.3208, 0.4359], ["O", 0.3706, 0.9939, 0.2186], ["O", 0.3574, 0.4731, 0.6987], ["B", 0.5545, 0.3931, 0.9199], ["O", 0.551, 0.3271, 0.2814], ["O", 0.7889, 0.1863, 0.9101], ["N", 0.0748, 0.809, 0.2275], ["N", 0.8635, 0.8767, 0.2241], ["O", 0.1753, 0.251, 0.6617], ["O", 0.9642, 0.1515, 0.7132], ["O", 0.9919, 0.3686, 0.8342], ["Ti", 0.828, 0.3608, 0.8709], ["O", 0.1439, 0.5387, 0.6123], ["O", 0.4549, 0.7282, 0.8684], ["N", 0.0349, 0.1307, 0.946], ["O", 0.9718, 0.4885, 0.256], ["Ti", 0.3739, 0.0158, 0.3905], ["O", 0.7854, 0.976, 0.0148], ["O", 0.2881, 0.695, 0.1664], ["N", 0.2168, 0.598, 0.3889], ["Ti", 0.1777, 0.2144, 0.4867], ["Ti", 0.1148, 0.6721, 0.6965], ["O", 0.4231, 0.1731, 0.7404], ["N", 0.8001, 0.6868, 0.0874], ["O", 0.7053, 0.7288, 0.3629], ["O", 0.5827, 0.1171, 0.9407], ["B", 0.9789, 0.8763, 0.2842], ["O", 0.3447, 0.3052, 0.5359], ["O", 0.2642, 0.1684, 0.3342], ["B", 0.9328, 0.1607, 0.5942], ["O", 0.7673, 0.3842, 0.7218], ["O", 0.6213, 0.8969, 0.1806], ["Ti", 0.8787, 0.1499, 0.3796], ["N", 0.3724, 0.8831, 0.69], ["O", 0.8102, 0.5109, 0.9381], ["O", 0.2644, 0.0551, 0.5256], ["O", 0.2388, 0.2701, 0.8759], ["N", 0.7458, 0.0278, 0.3785], ["O", 0.9217, 0.4229, 0.5124], ["Ti", 0.7737, 0.3692, 0.5553], ["N", 0.3281, 0.0074, 0.9293], ["O", 0.7106, 0.7345, 0.8233], ["O", 0.8538, 0.9455, 0.7676], ["O", 0.7901, 0.817, 0.566], ["O", 0.9791, 0.9031, 0.4061], ["Ti", 0.5831, 0.6129, 0.4426], ["Ti", 0.302, 0.3636, 0.0418], ["Ti", 0.0105, 0.2189, 0.0974], ["Ti", 0.3299, 0.3003, 0.7276], ["N", 0.8089, 0.1829, 0.5556], ["O", 0.911, 0.3438, 0.0658], ["Ti", 0.2403, 0.8605, 0.1932], ["Ti", 0.1922, 0.6548, 0.0103], ["O", 0.9881, 0.6613, 0.4344], ["Ti", 0.8836, 0.0332, 0.8995], ["O", 0.2529, 0.8681, 0.3622], ["Ti", 0.0268, 0.5004, 0.4081], ["O", 0.5622, 0.5117, 0.8871], ["O", 0.344, 0.4417, 0.1837], ["O", 0.9599, 0.6957, 0.7416], ["Ti", 0.1507, 0.9886, 0.9522], ["Ti", 0.2784, 0.1328, 0.1752], ["O", 0.733, 0.479, 0.1765], ["Ti", 0.8283, 0.7917, 0.7233], ["O", 0.5721, 0.6779, 0.0611], ["N", 0.2328, 0.6879, 0.8208], ["O", 0.3893, 0.2124, 0.0786], ["O", 0.6157, 0.995, 0.6217], ["O", 0.6509, 0.3307, 0.9721], ["O", 0.4441, 0.3386, 0.903], ["O", 0.7938, 0.2885, 0.3391], ["Ti", 0.7447, 0.0004, 0.1741], ["O", 0.1504, 0.7925, 0.5772], ["O", 0.1683, 0.2759, 0.1191], ["O", 0.4941, 0.1317, 0.4214], ["Ti", 0.6859, 0.6344, 0.9503], ["Ti", 0.5152, 0.8599, 0.5992], ["B", 0.6766, 0.1921, 0.984], ["N", 0.0319, 0.6277, 0.0483], ["N", 0.0188, 0.1559, 0.4921], ["O", 0.4719, 0.895, 0.4486], ["Ti", 0.0788, 0.2373, 0.8067], ["O", 0.6871, 0.4971, 0.4815], ["O", 0.5128, 0.6527, 0.2837], ["Ti", 0.4254, 0.1431, 0.913]]}, "structure_after_r2scan": {"lattice_angstrom": [[10.997, -0.043, 0.102], [-0.043, 11.043, 0.018], [0.102, 0.018, 11.026]], "sites_fractional": [["Ti", 0.6483, 0.1039, 0.518], ["O", 0.6964, 0.1786, 0.1161], ["N", 0.4243, 0.517, 0.4387], ["Ti", 0.3381, 0.8361, 0.856], ["Ti", 0.2691, 0.4792, 0.5175], ["Ti", 0.3842, 0.5751, 0.8361], ["O", 0.1618, 0.0229, 0.1297], ["Ti", 0.6893, 0.3196, 0.2186], ["Ti", 0.1242, 0.7433, 0.4045], ["O", 0.1489, 0.963, 0.7778], ["Ti", 0.9501, 0.7806, 0.0833], ["N", 0.2919, 0.5177, 0.9665], ["O", 0.2191, 0.8293, 0.0043], ["Ti", 0.3568, 0.5797, 0.276], ["Ti", 0.8903, 0.5192, 0.1081], ["Ti", 0.2217, 0.9366, 0.6342], ["Ti", 0.6532, 0.7355, 0.1912], ["O", 0.9949, 0.8984, 0.9672], ["Ti", 0.8057, 0.8589, 0.4106], ["O", 0.604, 0.2694, 0.5555], ["O", 0.1526, 0.3766, 0.4366], ["O", 0.5557, 0.6949, 0.5848], ["O", 0.9355, 0.1351, 0.2187], ["Ti", 0.5051, 0.357, 0.4492], ["O", 0.3731, 0.992, 0.2158], ["O", 0.3586, 0.4768, 0.6988], ["B", 0.5582, 0.3947, 0.9146], ["O", 0.5402, 0.327, 0.2924], ["O", 0.7931, 0.1883, 0.9104], ["N", 0.0726, 0.8078, 0.2245], ["N", 0.864, 0.8796, 0.2222], ["O", 0.1819, 0.2497, 0.659], ["O", 0.9685, 0.1492, 0.7146], ["O", 0.996, 0.3701, 0.8261], ["Ti", 0.8325, 0.3621, 0.8701], ["O", 0.14, 0.5389, 0.6168], ["O", 0.4572, 0.7302, 0.8645], ["N", 0.0377, 0.1323, 0.9466], ["O", 0.9714, 0.4847, 0.2542], ["Ti", 0.3788, 0.013, 0.3902], ["O", 0.7854, 0.9813, 0.0157], ["O", 0.2869, 0.6958, 0.164], ["N", 0.21, 0.5993, 0.3873], ["Ti", 0.1822, 0.213, 0.4845], ["Ti", 0.1154, 0.6741, 0.7004], ["O", 0.4259, 0.1743, 0.7384], ["N", 0.8001, 0.6835, 0.0928], ["O", 0.7056, 0.7254, 0.3628], ["O", 0.585, 0.1197, 0.9385], ["B", 0.9786, 0.8778, 0.2813], ["O", 0.3528, 0.3155, 0.5313], ["O", 0.2646, 0.1651, 0.3325], ["B", 0.9367, 0.1594, 0.5961], ["O", 0.7673, 0.3836, 0.7222], ["O", 0.6206, 0.8992, 0.1831], ["Ti", 0.8791, 0.1455, 0.3827], ["N", 0.3669, 0.8812, 0.6903], ["O", 0.8128, 0.5121, 0.9375], ["O", 0.2692, 0.0564, 0.5266], ["O", 0.2408, 0.2736, 0.8737], ["N", 0.7496, 0.0231, 0.3832], ["O", 0.9075, 0.4255, 0.5067], ["Ti", 0.7659, 0.3561, 0.5592], ["N", 0.3279, 0.0107, 0.9271], ["O", 0.7118, 0.7374, 0.828], ["O", 0.8554, 0.9461, 0.7672], ["O", 0.797, 0.8105, 0.5668], ["O", 0.9789, 0.9053, 0.4032], ["Ti", 0.5781, 0.6174, 0.4421], ["Ti", 0.303, 0.365, 0.0429], ["Ti", 0.0127, 0.2211, 0.0958], ["Ti", 0.3349, 0.3025, 0.7235], ["N", 0.8123, 0.18, 0.5588], ["O", 0.9196, 0.3476, 0.0578], ["Ti", 0.2389, 0.8618, 0.1923], ["Ti", 0.1924, 0.655, 0.0093], ["O", 0.9813, 0.6609, 0.4318], ["Ti", 0.8873, 0.0354, 0.8981], ["O", 0.2468, 0.8688, 0.3592], ["Ti", 0.0206, 0.5004, 0.4063], ["O", 0.5659, 0.5143, 0.8849], ["O", 0.3439, 0.4454, 0.1846], ["O", 0.9612, 0.6978, 0.7505], ["Ti", 0.1538, 0.9902, 0.9521], ["Ti", 0.2835, 0.1296, 0.174], ["O", 0.7328, 0.4684, 0.176], ["Ti", 0.8304, 0.7927, 0.7253], ["O", 0.5724, 0.6789, 0.0616], ["N", 0.233, 0.6871, 0.8233], ["O", 0.3916, 0.2165, 0.0753], ["O", 0.6145, 0.9853, 0.6231], ["O", 0.6537, 0.3321, 0.9637], ["O", 0.4471, 0.3409, 0.8976], ["O", 0.7842, 0.2801, 0.3455], ["Ti", 0.7451, 0.0023, 0.1743], ["O", 0.1477, 0.792, 0.5777], ["O", 0.1703, 0.2765, 0.1196], ["O", 0.5052, 0.1108, 0.4182], ["Ti", 0.688, 0.634, 0.952], ["Ti", 0.5105, 0.8545, 0.5991], ["B", 0.678, 0.1958, 0.9816], ["N", 0.031, 0.6276, 0.0471], ["N", 0.0226, 0.1559, 0.493], ["O", 0.4623, 0.8788, 0.4496], ["Ti", 0.0832, 0.2387, 0.8043], ["O", 0.6516, 0.4719, 0.4745], ["O", 0.5123, 0.6571, 0.2827], ["Ti", 0.4284, 0.1461, 0.91]]}, "run_times": ["r²SCAN and HSE06 on the channel's crystal in our DFT code (4 atoms): 11 s on 16 vCPUs (Intel Xeon).", "melt, quench and vibrations of the glass with PET-MAD, 6 runs (108 atoms): 2,023 to 2,277 s each on 4 vCPUs (AMD EPYC).", "r²SCAN relaxation of the glass in our DFT code, 6 runs (108 atoms): 264 to 528 s each on 16 vCPUs (Intel Xeon).", "levels of the glass in our DFT code, once with HSE06 and twice with dielectric-dependent PBE0, 6 runs (108 atoms): 403 to 720 s each on 16 vCPUs (Intel Xeon).", "melt and quench of the insulator on the channel with PET-MAD, 10 runs (290 atoms): 807 to 1,918 s each on 16 vCPUs (AMD EPYC, Intel Xeon).", "r²SCAN relaxation of the stack in our DFT code, 10 runs (380 atoms): 521 to 1,030 s each on 16 vCPUs (Intel Xeon)."]}